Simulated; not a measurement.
{"formula": "RbLuFeO3", "space_group": "Cmcm", "property": "Bader charges", "method": {"name": "r²SCAN+U (U = 2.5 eV on Fe), with Bader's analysis of the density", "program": "our DFT code", "known_error": "In our tests on over 100 crystals, our DFT code's and VASP's mean charges of an element differed by 0.01 e in the median, and by about 0.3 e at most, in perchlorates, where our DFT code's match a calculation with all the electrons."}, "notes": ["A Bader charge is not an oxidation state: in a salt it's usually smaller, and in an alloy it also counts how the atoms share the space.", "Our own script averages the atoms' charges, and gives any maximum of the density on a bond between two like atoms of a non-metal or metalloid to those atoms.", "The remaining notes are on the crystal's structure and ground state.", "In our tests on oxides, the gap in r²SCAN with a U missed measured ones by 0.5 eV on average, and was about as often too wide as too narrow.", "r²SCAN+U can choose the wrong magnetic order, or give one to a crystal that really has none."], "caution": "The crystal's structure or ground state is in some doubt; see the notes after the results.", "values": {"mean_charges_e": {"Rb": 0.85, "Lu": 2.12, "Fe": 1.25, "O": -1.41}, "mean_basin_volumes_Å3": {"Rb": 26.2, "Lu": 12.2, "Fe": 10.9, "O": 17.0}}, "structure": {"cell": {"a": 3.475, "b": 12.858, "c": 8.977}, "sites": [["Rb", "4c", 0, 0.2699, 0.25], ["Lu", "4a", 0, 0, 0], ["Fe", "4c", 0, 0.5385, 0.25], ["O", "4c", 0, 0.9567, 0.25], ["O", "8f", 0, 0.3952, 0.5539]], "relaxed_in": "r²SCAN+U (U = 2.5 eV on Fe)", "starting_structure": "a calculated one from the Open Quantum Materials Database"}, "ground_state": {"method": "r²SCAN+U", "program": "our DFT code", "energy_above_hull_meV_per_atom": 198, "magnetic_order": "antiferromagnetic"}, "notes_on_the_results": {"notes": ["The remaining notes are on the crystal's structure and ground state.", "Started from a learned potential's guess instead, DFT relaxes the crystal into another form, with space group Cmcm and 17.17 Å³ per atom, which is 61 meV per atom lower, and which the energy above the hull doesn't count.", "The lowest calculated mixture of competing phases rests on the fitted energy of Fe, with which that metal's compounds are usually off by 0.1 eV for each of its atoms, and seldom by over 0.3. Alloys and other metal-rich compounds of Fe are left out in r²SCAN+U, and one of them might lower the mixture."]}, "run_times": {"this_property": ["Our DFT code, r²SCAN+U single point with Bader charges (24 atoms, 108 k-points, spin-polarised): 72 s on 16 vCPUs (Intel Xeon)."]}}